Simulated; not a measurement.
{"formula": "Cs2Mg2Te2Se", "space_group": "C2/m", "property": "effective masses", "method": {"name": "r²SCAN+rVV10 without spin–orbit coupling or phonons, as the bare bands' conductivity masses, averaged over each edge's carriers at 300 K", "program": "The DFT code and BoltzTraP2 26.3.1", "known_error": "In our tests against HSE06 with spin–orbit coupling, r²SCAN's mean masses were 8% off for the electrons of 12 semiconductors and 13% off for the holes of nine, which were mostly too light."}, "notes": ["A carrier's mass is the harmonic mean over directions.", "The distance to the next band is the least at one k-point, among the states within 0.1 eV of the edge.", "Spin–orbit coupling on its heavy atoms can change the masses markedly.", "Coordinates of k are in the reciprocal axes of the conventional cell.", "The remaining notes are on the crystal's structure and ground state.", "The gap in r²SCAN+rVV10 is typically 20 to 30% too narrow, by our tests."], "structure": {"cell": {"a": 14.62, "b": 4.616, "c": 9.047, "beta": 121.39}, "sites": [["Cs", "4i", 0.4384, 0, 0.665], ["Mg", "4i", 0.187, 0, 0.0647], ["Te", "4i", 0.1933, 0, 0.7543], ["Se", "2a", 0, 0, 0]], "relaxed_in": "r²SCAN+rVV10", "starting_structure": "a calculated one from the Alexandria database"}, "values": {"electron_mass_mₑ": 0.27, "electron_masses_by_direction_mₑ": {"at 20° from a": 0.25, "along b": 0.26, "at 20° from the normal to the ab plane": 0.32}, "electron_density_of_states_mass_mₑ": 0.27, "effective_density_of_conduction_states_at_300_K_per_cm3": 3.4e+18, "conduction_bottom_at": "Γ", "distance_to_the_next_conduction_band_eV": 0.57, "hole_mass_mₑ": 2.3, "hole_masses_by_direction_mₑ": {"along b": 0.96, "at 20° from the normal to the ab plane": 3.9, "along [10−1]": 38}, "hole_density_of_states_mass_mₑ": 4.3, "effective_density_of_valence_states_at_300_K_per_cm3": 2.2e+20, "valence_top_at": "zone-boundary point k = (1, 0, −0.5)", "distance_to_the_next_valence_band_eV": 0.07}, "ground_state": {"method": "r²SCAN+rVV10", "program": "dft", "energy_above_hull_meV_per_atom": 18, "magnetic_order": "none"}, "notes_on_the_results": {"notes": ["The valence band comes within 0.02 eV of its top at Γ too."]}, "run_times": {"this_property": ["r²SCAN+rVV10 single point with band energies, 2 runs (7 atoms, 45 k-points): 11 s (bands at 1 k-point) and 16 s (bands at 64 k-points) on 4 vCPUs (Intel Xeon).", "r²SCAN+rVV10 single point with band energies, 4 runs (7 atoms, 45 k-points): from 6 s (bands at 255 k-points) to 14 s (bands at 320 k-points) on 16 vCPUs, summing to 40 s.", "BoltzTraP2, band interpolation and Boltzmann transport (7 atoms, 4 bands, 571 irreducible k-points): 6 s on 4 vCPUs (AMD EPYC).", "Together these used 13 vCPU-minutes."]}}